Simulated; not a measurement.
{"property": "binding of a point defect to a dislocation", "host": "ZnSe", "host_structure": "zinc-blende", "dislocation": "30° Shockley partial", "burgers_vector": "1/6⟨112⟩, 2.31 Å long", "line": "⟨110⟩", "glide_plane": "{111}", "core": "Se core", "form": "a bonding that the learned potential proposed", "defect": "Fe in place of Zn", "series": ["Substitutes for Zn, and its vacancy, at the 30° Shockley partial (Se core) in ZnSe, by defect", "Fe in place of Zn at the dislocations of ZnSe, by dislocation"], "definition": "The defect's energy in the perfect crystal less that at its best place found at the core, each over the same cell without it, so that a positive value means attraction. The defect is defined by the atoms added and removed, and may take any shape. The main value has the Fermi level at the middle of each method's own gap, and on each side the charge that HSE06 makes stable there, among those found. The cores' own bands keep their filling.", "cell": "A periodic cell of 576 atoms, 16.0 Å long along the line, has two straight dislocations of opposite sign, joined by a ribbon of intrinsic stacking fault. Each lies 19 Å from the nearest other, and the cell was strained to cancel its mean stress, except along the line. The two cores are chemically unlike, and can carry opposite charges, which shifts each one's electrostatic potential. One dislocation takes the defect.", "method": "Plane-wave PAW DFT in our DFT code, at 0 K, with no vibrations or spin–orbit coupling. Every run has a cutoff of 330 eV (the middle of its fade, and below the program's default for many elements), with our DFT code's larger frozen core for Se, and Gaussian smearing of 0.01 eV. r²SCAN relaxed the structures, at its own lattice. The values in HSE06 and a dielectric-dependent r²SCAN hybrid (15.6% exact exchange, which is 1/ε∞ in r²SCAN) are single points on those. Each supercell's energy follows our DFT code's search for lower electronic states, magnetic ones included. The reference is a perfect supercell of 576 atoms with the same length along the line. Forces are under 0.02 eV/Å, at the k-point (¼, ¼, ¼). Charged cells have Kumagai and Oba's correction, with r²SCAN's static permittivity (a mean of 9.5), and the two cells are aligned by the potential at the atoms farthest from the cores. A charge counts only where our own test finds its carriers bound to the defect, and not spread through the cell or along a core. A carrier that only a hybrid's own relaxation would trap is missed.", "search": "At the core the learned potential PET-OMat made 62 relaxations, from unlike sites and from random leaps. At each charge of the main search another learned potential relaxed 42 starts. DFT relaxed 22 structures: the lowest of those and some sites picked for their strain or bonding, and at other charges its own lowest and some with a bond opened. The perfect crystal was searched likewise, with 6 in DFT.", "known_errors": "This kind of calculation missed its small check against measurements. In Si, r²SCAN binds neutral O 44% and neutral B 90% more strongly than measured, and neutral Au 53% more weakly, though measurements average over sites. A weaker check of sites, mostly against images of nitride alloys, passed with 9 of 10: in eight cases in GaN, AlN and diamond (four from one experiment) r²SCAN puts the solute on the observed side of the core, as its size alone would, and in GaN it picks the dislocation that gathers more Al, but not the one that gathers more Mg. Binding energies in other hosts, and the charge levels, are unchecked. In 15 repeats, a cell with 1.8 times the atoms changed r²SCAN's binding by 0.025 eV (3%) on average, and by up to 0.08 eV (20%) for a charged dopant in GaAs. In 5, a longer line changed it by 0.016 eV (1%) on average. In 29 random cases, two searches from different seeds, one twice as wide and neither with exchanges of atoms, gave main values within 0.05 eV in 25. For a vacancy and an interstitial in SiC they differed by 0.6 and 0.7 eV (19 and 66%). In 6 cases the energy at some charge differed by over 0.1 eV, so the other charges and the levels are less sure. On 67 bindings in 14 semiconductors, r²SCAN in VASP differed by 0.024 eV (2%) on average, and at most by 0.18 eV (43%), for Cu in InP. That leaves out five in which VASP ended in another spin state, and those in which it gave no value. In 58 tests of r²SCAN, PBEsol and RPBE on small cells, these settings gave forces within 0.5% of those at 600 eV with the default cores.", "charge": {"at_the_core": 0, "in_the_perfect_crystal": 0}, "binding_energy_eV": {"r²SCAN": 0.15, "HSE06": 0.14, "dielectric-dependent r²SCAN hybrid": 0.16}, "by_charge": {"+3": {"r²SCAN at the core": "4 Se at 2.33–2.59 Å, 5.0 μB, but not stable while the clean core is neutral, so the core itself may hold these carriers", "r²SCAN in the perfect crystal": "not calculated"}, "+2": {"r²SCAN at the core": "4 Se at 2.36–2.49 Å, 4.0 μB, but not stable while the clean core is neutral, so the core itself may hold these carriers", "r²SCAN in the perfect crystal": "leaves holes in a band"}, "+1": {"r²SCAN at the core": "4 Se at 2.34–2.52 Å, 5.0 μB", "r²SCAN in the perfect crystal": "4 Se at 2.42 Å, 5.0 μB"}, "0": {"r²SCAN at the core": "4 Se at 2.39–2.60 Å, 4.0 μB", "r²SCAN in the perfect crystal": "4 Se at 2.46 Å, 4.0 μB", "binding_eV": {"r²SCAN": 0.15, "HSE06": 0.14}}, "−1": {"r²SCAN at the core": "not calculated", "r²SCAN in the perfect crystal": "4 Se at 2.44–2.45 Å, 3.1 μB, and metastable, as freeing carriers to a band gains 0.17 eV"}, "−2": {"r²SCAN at the core": "leaves electrons in a band", "r²SCAN in the perfect crystal": "leaves electrons in a band"}}, "charge_levels": {"about": "Transitions between the charges that count, in eV above the perfect crystal's valence edge, so with no shallow, hydrogen-like ones. HSE06 has only the charges that r²SCAN makes stable, or nearly so, in or near its gap, at the core or in the crystal. The core's are given only within the window in which the clean core stays neutral, as judged by the clean array's bands and by opening or forming a bond to trap two carriers, with like trials of one. Here it's narrowed by a deeper trap, which separate runs found by relaxing a guest's charged form without the guest.", "r²SCAN": {"crystal's_gap": 1.88, "in_the_perfect_crystal": {"+1/0": 0.43}, "window": [0.73, 1.77], "at_the_core": {"+1/0": 1.09}, "binding_eV_with_the_Fermi_level_at_the_window's_ends": [0.15]}, "HSE06": {"crystal's_gap": 2.42, "in_the_perfect_crystal": {"+1/0": 0.3}, "window": [1.09, 2.31], "at_the_core": "none found", "binding_eV_with_the_Fermi_level_at_the_window's_ends": [0.14, 0.14]}}, "by_place": {"about": "r²SCAN's binding at each unlike place that it relaxed, with the charge 0 there and in the perfect crystal.", "columns": ["x from the core's middle (Å)", "y", "the clean site's volume (% over the crystal's)", "nearest atoms", "binding (eV)"], "rows": [[0.1, 0.4, -2.1, "4 Se at 2.39–2.60 Å", 0.15], [-0.6, 0.3, -2.2, "4 Se at 2.39–2.59 Å", 0.14], [-0.4, 0.3, -2.2, "4 Se at 2.41–2.63 Å", 0.11], [2.1, 3.6, 4.1, "4 Se at 2.45–2.51 Å", 0.04], [1.5, -2.7, -0.7, "4 Se at 2.38–2.51 Å", 0.03], [10.8, -9.3, 0.0, "4 Se at 2.46 Å", 0.0, "between the dislocations"]]}, "structures_in_r²SCAN": {"about": "Of the main states. Atoms are given in Å from the guest, with z along the line, and at the core y normal to {111}. The crystal's nearest neighbours are 2.45 Å apart. A Löwdin charge depends on its basis, and suits only a comparison of the two places.", "clean_core": {"period_ang": 8.01, "in_8.01_ang_of_line": {"rings_of_3_4_5_or_7_atoms": {"4": 1}, "atoms_without_their_four_usual_neighbours": {"Se bonded to 3 Zn": 2}}, "shortest_and_longest_bonds_ang": {"Zn–Se": [2.36, 2.58]}, "least_and_greatest_bond_angle_deg": [85, 134]}, "at_the_core": {"ang_from_the_core's_middle": 0.4, "side": "level with its middle", "clean_site's_Voronoi_volume_percent_over_the_crystal's": -2.1, "clean_site's_neighbours": {"Se": 4}, "nearest_atoms": "4 Se at 2.39–2.60 Å", "ang_off_its_site": 0.11, "host_atoms_that_moved_over_0.3_bonds": 0, "Lowdin_charge_e": 0.99, "moment_added_to_the_cell_muB": 4.0, "guest's_Hirshfeld_moment_muB": 3.48, "atoms": ["Fe 0.00 0.00 0.00", "Se 1.31 -0.77 -1.85", "Se -2.02 -0.69 1.22", "Se -0.31 2.50 -0.31", "Se 1.25 -0.73 2.16", "Se -1.93 -0.69 -2.71", "Zn -0.77 0.04 3.34", "Zn 1.39 -3.11 -1.39", "Zn -2.03 -3.11 0.94", "Zn 2.00 3.34 -0.14", "Zn 3.50 0.09 -1.75", "Zn -1.51 3.37 1.64", "Zn 3.49 0.14 2.25", "Se -0.91 -3.96 -1.09", "Zn 1.36 -3.11 2.59", "Zn -1.53 3.28 -2.34", "Zn -4.24 0.20 1.17"]}, "in_the_perfect_crystal": {"nearest_atoms": "4 Se at 2.46 Å", "ang_off_its_site": 0.0, "host_atoms_that_moved_over_0.3_bonds": 0, "Lowdin_charge_e": 1.0, "moment_added_to_the_cell_muB": 4.0, "guest's_Hirshfeld_moment_muB": 3.48, "relaxation_volume_from_the_cell's_pressure_ang3": 0.8, "atoms": ["Fe 0.00 0.00 0.00", "Se 1.16 -0.80 2.01", "Se 1.14 -0.83 -2.01", "Se -2.32 -0.83 -0.01", "Se 0.01 2.46 0.02", "Zn -1.15 3.27 -1.99", "Zn 3.46 0.00 -2.00", "Zn 1.16 -3.26 2.00", "Zn -3.47 0.00 2.00", "Zn -3.48 0.00 -2.00", "Zn 0.00 0.00 4.01", "Zn 1.16 -3.28 -2.01", "Zn 3.48 0.00 2.01", "Zn -2.32 -3.28 0.00", "Zn -0.01 0.00 -4.02", "Zn 2.32 3.28 0.01", "Zn -1.16 3.28 2.02"]}}, "run_times": ["r²SCAN relaxation of the host alone in the dipole's cell, with a search for lower electronic states, in our DFT code (576 atoms): 45 s on one H100.", "a search of a defect's sites and shapes, with the learned potential PET-OMat, 2 runs (576 atoms): 161 to 216 s each on 16 vCPUs (AMD EPYC, Intel Xeon).", "r²SCAN relaxation of the defect in the dipole's cell, with a search for lower electronic states, in our DFT code, 22 runs (576 atoms): 83 to 216 s each on one H100.", "relaxations with a learned potential, and not DFT, 10 runs (576 atoms): 2 to 10 s each on one shared H100.", "r²SCAN relaxation of the host after the guest has left, in the dipole's cell, with a search for lower electronic states, in our DFT code, 6 runs (576 atoms): 46 to 66 s each on one H100.", "HSE06 single point of the defect in the dipole's cell, with a search for lower electronic states, in our DFT code, 5 runs (576 atoms): 452 to 1,311 s each on one H100.", "HSE06 single point of the host alone in the dipole's cell, with a search for lower electronic states, in our DFT code (576 atoms): 102 s on one H100.", "r²SCAN relaxation of carriers that the clean core traps, in the dipole's cell, with a search for lower electronic states, in our DFT code, 7 runs (576 atoms): 47 to 299 s each on one H100.", "HSE06 single point of carriers that the clean core traps, in the dipole's cell, with a search for lower electronic states, in our DFT code, 3 runs (576 atoms): 99 to 110 s each on one H100.", "dielectric-dependent r²SCAN hybrid single point of the defect in the dipole's cell, with a search for lower electronic states, in our DFT code (576 atoms): 698 s on one H100.", "dielectric-dependent r²SCAN hybrid single point of the host alone in the dipole's cell, with a search for lower electronic states, in our DFT code (576 atoms): 134 s on one H100.", "r²SCAN relaxation of the host alone in the perfect supercell, with a search for lower electronic states, in our DFT code (576 atoms): 46 s on one H100.", "r²SCAN relaxation of the defect in the perfect supercell, with a search for lower electronic states, in our DFT code, 6 runs (576 atoms): 101 to 350 s each on one H100.", "HSE06 single point of the defect in the perfect supercell, with a search for lower electronic states, in our DFT code, 3 runs (576 atoms): 498 to 663 s each on one H100.", "HSE06 single point of the host alone in the perfect supercell, with a search for lower electronic states, in our DFT code (576 atoms): 96 s on one H100.", "dielectric-dependent r²SCAN hybrid single point of the defect in the perfect supercell, with a search for lower electronic states, in our DFT code (576 atoms): 643 s on one H100.", "dielectric-dependent r²SCAN hybrid single point of the host alone in the perfect supercell, with a search for lower electronic states, in our DFT code (576 atoms): 143 s on one H100."]}